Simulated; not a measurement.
{"formula": "CaMg2Bi2", "space_group": "P-3m1", "property": "relaxed structure and ground state", "method": {"name": "revPBE+D3", "program": "dft", "in_general": "The crystal is relaxed with density functional theory in a plane-wave PAW code, using revPBE+D3, with spin. That is revPBE, a GGA functional, with the D3(BJ) correction for dispersion forces. DFT starts from a learned potential's guess (PET-MAD or PET-OMat) where that lies near the starting structure, and from the starting structure too where the guess goes far. A few collinear magnetic orders are tried wherever a moment survives, and the relaxation keeps the starting symmetry unless such an order lowers it. All this is at 0 K, for perfectly ordered crystals, without zero-point energy, spin–orbit coupling or a Hubbard U.", "caveats": ["Spin–orbit coupling, which is left out, may narrow or close this gap. In our tests on 266 insulators with bismuth, pooled over methods from PBE and r²SCAN to hybrids and G₀W₀, it took 0.45 eV off the gap in the median, and up to 1.7."]}, "structure": {"cell": {"a": 4.688, "c": 7.525}, "sites": [["Ca", "1a", 0, 0, 0], ["Mg", "2d", "1/3", "2/3", 0.3725], ["Bi", "2d", "1/3", "2/3", 0.7636]], "relaxed_in": "revPBE+D3", "starting_structure": "a measured one from the Crystallography Open Database", "before_relaxation": {"space_group": "P-3m1", "cell": {"a": 4.724, "c": 7.651}, "sites": [["Ca", "1a", 0, 0, 0], ["Mg", "2d", "1/3", "2/3", 0.3699], ["Bi", "2d", "1/3", "2/3", 0.7587]]}}, "values": {"volume_Å3_per_atom": 28.65, "density_g_per_cm3": 5.87, "formation_energy_eV_per_atom": -0.552, "band_gap_eV": 0.71, "least_direct_gap_eV": 0.77, "magnetic_order": "none"}, "measured": ["Measured at 173 K: a = 4.724 Å and c = 7.651 Å (May et al., Inorganic Chemistry, 2011; COD 4326718). The relaxed volume is 3.1% smaller. In the measured cell, the relaxed fractional coordinates put every atom within 0.04 Å of its measured place."], "notes_on_the_results": {"notes": ["Relaxed CaMg₂Bi₂: space group P-3m1, 5 atoms in the primitive cell, 28.65 Å³ per atom, 5.87 g/cm³", "Neighbours: Ca has 6 Bi at 3.24 Å [octahedron]. Mg has 4 Bi (3 at 2.89 and 1 at 2.94 Å) and 3 Mg at 3.32 Å. Bi has 4 Mg (3 at 2.89 and 1 at 2.94 Å) and 3 Ca at 3.24 Å. The shortest Ca–Mg distance is 3.90 Å.", "Formation energy: −0.552 eV per atom, from fcc Ca (space group Fm-3m), hcp Mg (space group P6_3/mmc) and rhombohedral Bi (space group R-3m).", "Magnetism: no moments survive from a start with parallel spins.", "Band gap (revPBE+D3): 0.71 eV, indirect, from Γ to M. The least direct gap is 0.77 eV, at Γ. Spin–orbit coupling, which is left out, may narrow or close this gap. In our tests on 266 insulators with bismuth, pooled over methods from PBE and r²SCAN to hybrids and G₀W₀, it took 0.45 eV off the gap in the median, and up to 1.7."]}, "run_times": {"this_calculation": ["revPBE+D3 single point, 2 runs (5 atoms): 5 s (75 k-points, spin-polarised) and 6 s (320 k-points) on 4 vCPUs (Intel Xeon).", "revPBE+D3 relaxation (5 atoms, 144 k-points, 6 steps): 8 s on 4 vCPUs (Intel Xeon).", "revPBE+D3 single point with band energies, 3 runs (5 atoms, 196 k-points): from 5 s (bands at 6 k-points) to 19 s (bands at 117 k-points) on 4 vCPUs (Intel Xeon), summing to 30 s.", "s-dftd3, D3 dispersion energies at several volumes (5 atoms): 1 s on 4 vCPUs (AMD EPYC).", "Together these used 3.3 vCPU-minutes."]}}